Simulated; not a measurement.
{"formula": "NaPb2IrO6", "space_group": "R3", "property": "electric field gradients and quadrupole couplings", "method": {"name": "r²SCAN", "program": "dft", "known_error": "These runs use the DFT code's usual PAW data, as the ground state did."}, "notes": ["The gradients are for atoms at rest. Vzz is the tensor's principal value of largest size. A coupling is the size of eQVzz/h, for the isotope's tabulated quadrupole moment Q (Stone, IAEA, INDC(NDS)-0833, 2021). A site's number counts its element's sites in the structure's order.", "Spin–orbit coupling is left out, which can move the gradients at and beside Pb and Ir. In our tests it moved some heavy elements' by next to nothing, and Bi's in Bi₂Se₃ by over half.", "We haven't compared a gradient at Pb1 and Pb2 with measurement, so the known error doesn't cover it.", "The gradients are those of the magnetic state, whose order, uneven filling of the orbitals or slight distortion can give a site a gradient or an asymmetry that the structure's symmetry forbids. Where it makes a site's atoms differ, the largest is given. An NQR line leaves out the hyperfine field of that order, which would split it.", "The gradient at Ir depends on how its open d shell is filled, which spin–orbit coupling, left out here, can change. In our tests on four salts of Fe with nearly degenerate d orbitals, the splittings were mostly 1.6 to 3 times too large.", "The remaining notes are on the crystal's structure and ground state.", "Without a U, r²SCAN can turn an insulating oxide or halide with moments into a metal.", "The magnetic orders were compared without spin–orbit coupling, which is strong on Ir, and can change which is lowest.", "r²SCAN can give a metal moments that are too large, or that the real one lacks, and can choose the wrong order."], "structure": {"cell": {"a": 5.673, "c": 14.799}, "sites": [["Na", "3a", 0, 0, 0], ["Pb", "3a", 0, 0, 0.2151], ["Pb", "3a", 0, 0, 0.7314], ["Ir", "3a", 0, 0, 0.5153], ["O", "9b", 0.0228, 0.7412, 0.5957], ["O", "9b", 0.0783, 0.3528, 0.1118]], "relaxed_in": "r²SCAN", "starting_structure": "a calculated one from the Alexandria database"}, "values": {"sites": {"Na": {"Vzz_1e21_V_per_m2": 0.33, "asymmetry": 0.0, "isotope": "23Na", "quadrupole_coupling_size_MHz": 0.841, "highest_NQR_line_MHz": 0.42}, "Pb1": {"Vzz_1e21_V_per_m2": 20.2, "asymmetry": 0.0}, "Pb2": {"Vzz_1e21_V_per_m2": 9.44, "asymmetry": 0.0}, "Ir": {"Vzz_1e21_V_per_m2": -4.34, "asymmetry": 0.0, "Vzz_axis": "along c", "isotope": "191Ir", "quadrupole_coupling_size_MHz": 85.7, "highest_NQR_line_MHz": 42.9}, "O1": {"Vzz_1e21_V_per_m2": -6.64, "asymmetry": 0.74, "isotope": "17O", "quadrupole_coupling_size_MHz": 4.11, "highest_NQR_line_MHz": 1.14}, "O2": {"Vzz_1e21_V_per_m2": -5.33, "asymmetry": 0.63, "isotope": "17O", "quadrupole_coupling_size_MHz": 3.3, "highest_NQR_line_MHz": 0.927}}}, "ground_state": {"method": "r²SCAN", "program": "dft", "energy_above_hull_meV_per_atom": 38, "magnetic_order": "antiferromagnetic"}, "notes_on_the_results": {"notes": ["By Löwdin's projections in the DFT code, Ir's d orbitals hold 6.70 electrons, and dxy + dx²−y² − (dxz + dyz)/2 − dz² is −0.07, with z along the axis of Vzz. These counts move charge from anions to cations, so they compare only between sites with like neighbours, and to about 0.03 electron. A positive imbalance makes Vzz more positive, but uneven p orbitals, which aren't counted, often outweigh it.", "The gradient at Ir is less sure than the known error says.", "At Na, Pb1, Pb2, O1 and O2, a coarser mesh of k-points may change the gradient by up to a quarter, or by 0.04 × 10²¹ V/m² where it is small.", "The remaining notes are on the crystal's structure and ground state.", "Another structure of this formula, one built by analogy with a form of NaSr₂IrO₆, in space group P2_1/c, lies 14 meV per atom below the crystal.", "Spin–orbit coupling takes the ground state's density of states at the Fermi level from 0.23 to 0.37 per eV per atom."]}, "run_times": {"this_property": ["r²SCAN single point with electric field gradients (20 atoms, 864 k-points, spin-polarised): 2.1 min on 16 vCPUs (Intel Xeon).", "r²SCAN single point with electric field gradients on a coarser k-mesh as a check (20 atoms, 392 k-points, spin-polarised): 86 s on 16 vCPUs (Intel Xeon).", "r²SCAN single point (20 atoms, 392 k-points, spin-polarised): 1.7 min on 16 vCPUs (Intel Xeon).", "Together these used 85 vCPU-minutes."]}}